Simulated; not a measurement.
{"material": "amorphous ScSmO₃ on GaN", "family": "amorphous insulators on GaN and silicon carbide", "design": {"channel": "GaN", "host": "Sc", "guest": "Sm", "share": 0.5, "nitrogen": 0}, "what": "one cell of amorphous ScSmO₃", "formula": "Sc20Sm20O60", "method": "Quenched from the melt with the learned potential PET-MAD, which also gave the vibrations, and relaxed with its cell in r²SCAN (our DFT code). The gap with vibrations is from one snapshot, so its difference from the gap at rest is noisy. A gap is at Γ. It passes over one filled level for every 20 anions, and up to as many empty ones that are spread over fewer than ten atoms. The optical permittivity is from r²SCAN in VASP.", "check_against_measurements": {"summary": "Barriers for holes were compared with 18 photoemission values from three groups, mostly of simple oxides on GaN. A change of insulator within one group's values was 0.63 eV off, against 1.03 eV for predicting no change, but among the metal oxides alone it was hardly better than predicting no change. Barriers for electrons failed the same check (1.6 eV off, no better than no change), and oxynitrides, the interface's own dipole and the other properties are unchecked.", "properties": {"barrier for holes": {"bar": "missed, with an error in a change of 0.63 eV, where 0.5 was allowed and predicting no change gives 1.03", "least_change_taken_as_resolved": "0.65 eV"}}, "failed": {"barrier for electrons": "an error in a change of 1.63 eV, against a bar of 0.50 and 1.60 for predicting no change"}}, "known_limit": "Against 12 measured cases on GaN and SiC, ten of this method's conduction edges were within about 0.8 eV, as often high as low. MgO's was about 3 eV too low, and that of an oxide of Al and Ti 1.5 eV too high. So a change in the barrier for electrons between insulators was no better than predicting none. Where our DFT code holds a lanthanide's 4f shell in the core, it uses pslibrary's PAW files with an added f projector. That projector was set by agreement with VASP, so a repeat in VASP isn't wholly independent.", "caveats": ["The learned potential treated Sm as Y. DFT has Sm with its 4f shell in the core, so the edges leave out any 4f levels.", "By our own rule, a cell is partly crystallised if its cations' strongest Bragg peak is over half a perfect crystal's. Glassy ones have 0.15 to 0.4 of it, and some lie between.", "The hybrid's gaps of these glasses can miss those of real films by about 2 eV either way. Silica's is 9.9 eV against a measured 8.9 (Afanas'ev and Stesmans, 2000), and MgO's barriers on GaN are 2.3 eV for holes and 0.1 for electrons, against a measured 1.2 and 2.8 (Supardan and colleagues, 2019)."], "quench_ps": 13.8, "partly_crystallised": false, "density_g_cm3": 5.808, "optical_permittivity_zz": 4.122, "gap_ev": {"r2scan": 4.189, "hse06": 5.276, "dielectric_dependent_pbe0": 5.965, "dielectric_dependent_pbe0_with_vibrations": 5.888}, "cations": {"Sc": {"anions_around": 5.7, "median_bond_angstrom": 2.12}, "Sm": {"anions_around": 6.75, "median_bond_angstrom": 2.38}}, "largest_force_left_ev_angstrom": 0.052, "structure_from_learned_potential": {"lattice_angstrom": [[11.124, 0.0, 0.0], [0.0, 11.124, 0.0], [0.0, 0.0, 11.124]], "sites_fractional": [["O", 0.2296, 0.3064, 0.8256], ["Sm", 0.0367, 0.1111, 0.7943], ["O", 0.1593, 0.1065, 0.2845], ["O", 0.2263, 0.5548, 0.9899], ["Sc", 0.8715, 0.3413, 0.8206], ["Sm", 0.1636, 0.3619, 0.6309], ["O", 0.1557, 0.9713, 0.7116], ["Sm", 0.7556, 0.1289, 0.6313], ["O", 0.9896, 0.4968, 0.8531], ["O", 0.001, 0.2531, 0.9467], ["Sc", 0.09, 0.6155, 0.4721], ["O", 0.1465, 0.2054, 0.5032], ["Sm", 0.995, 0.1554, 0.3931], ["O", 0.411, 0.0763, 0.814], ["O", 0.9152, 0.4322, 0.3436], ["Sc", 0.656, 0.8219, 0.1829], ["Sc", 0.8548, 0.6065, 0.3266], ["Sc", 0.3919, 0.3015, 0.1595], ["O", 0.9164, 0.1805, 0.1991], ["Sc", 0.5914, 0.4154, 0.6525], ["O", 0.474, 0.3948, 0.0281], ["O", 0.6856, 0.9819, 0.5085], ["Sm", 0.6073, 0.1267, 0.2482], ["Sc", 0.1112, 0.3943, 0.9618], ["O", 0.0078, 0.47, 0.1026], ["O", 0.4533, 0.852, 0.9321], ["O", 0.0371, 0.6717, 0.2976], ["O", 0.5246, 0.9481, 0.2063], ["O", 0.229, 0.7868, 0.885], ["Sm", 0.105, 0.8841, 0.3036], ["Sm", 0.8198, 0.8825, 0.8253], ["O", 0.7268, 0.8756, 0.0237], ["Sc", 0.6164, 0.6533, 0.4611], ["O", 0.1889, 0.0558, 0.9532], ["O", 0.762, 0.5443, 0.4749], ["O", 0.2323, 0.286, 0.072], ["O", 0.7624, 0.9691, 0.2601], ["O", 0.758, 0.5699, 0.1688], ["O", 0.834, 0.2247, 0.4781], ["Sm", 0.091, 0.8817, 0.9887], ["Sc", 0.5553, 0.5185, 0.1389], ["Sc", 0.3143, 0.9182, 0.7859], ["Sc", 0.8405, 0.0177, 0.1017], ["O", 0.6008, 0.2476, 0.5872], ["O", 0.9062, 0.998, 0.6822], ["O", 0.6664, 0.7362, 0.6113], ["Sm", 0.1172, 0.644, 0.8045], ["O", 0.2668, 0.9316, 0.394], ["Sc", 0.866, 0.3947, 0.5181], ["Sm", 0.3885, 0.4664, 0.8604], ["O", 0.4116, 0.218, 0.3255], ["O", 0.7773, 0.4044, 0.9761], ["O", 0.9708, 0.7672, 0.7471], ["O", 0.2499, 0.5311, 0.7234], ["O", 0.5075, 0.5079, 0.498], ["O", 0.7506, 0.2047, 0.8176], ["O", 0.9381, 0.9949, 0.9335], ["Sm", 0.839, 0.3606, 0.173], ["Sc", 0.0361, 0.8744, 0.6101], ["O", 0.4574, 0.1581, 0.0477], ["O", 0.4965, 0.5616, 0.724], ["O", 0.5081, 0.6058, 0.9644], ["Sc", 0.2879, 0.1136, 0.4281], ["O", 0.4182, 0.8057, 0.6938], ["O", 0.0101, 0.7056, 0.0161], ["Sm", 0.3567, 0.6399, 0.5924], ["O", 0.9794, 0.2709, 0.6896], ["Sc", 0.5397, 0.9028, 0.5874], ["Sm", 0.0912, 0.1497, 0.11], ["O", 0.232, 0.7786, 0.1691], ["Sm", 0.3969, 0.8317, 0.297], ["O", 0.5095, 0.6996, 0.1872], ["O", 0.7703, 0.4377, 0.686], ["O", 0.6405, 0.3211, 0.1879], ["Sm", 0.8383, 0.6341, 0.6528], ["O", 0.4245, 0.0419, 0.5565], ["O", 0.2437, 0.5117, 0.4647], ["Sc", 0.8085, 0.8881, 0.4248], ["O", 0.3506, 0.3029, 0.5713], ["Sm", 0.3608, 0.7149, 0.0278], ["O", 0.4734, 0.768, 0.4616], ["O", 0.5068, 0.3217, 0.7956], ["O", 0.4178, 0.4605, 0.2473], ["O", 0.6938, 0.1158, 0.0656], ["O", 0.0053, 0.5042, 0.5826], ["Sm", 0.8526, 0.5872, 0.9854], ["Sc", 0.1072, 0.6146, 0.1346], ["Sm", 0.5617, 0.0037, 0.9498], ["Sc", 0.3159, 0.1805, 0.9284], ["O", 0.0157, 0.9561, 0.1506], ["Sc", 0.3886, 0.4014, 0.4184], ["O", 0.6378, 0.9395, 0.7681], ["O", 0.9807, 0.9636, 0.4382], ["O", 0.166, 0.732, 0.5822], ["O", 0.9219, 0.7421, 0.5002], ["Sm", 0.5689, 0.7232, 0.8111], ["Sc", 0.4506, 0.1876, 0.6614], ["O", 0.7623, 0.6841, 0.84], ["Sm", 0.6263, 0.2803, 0.9654], ["O", 0.7245, 0.7463, 0.339]]}, "structure_after_r2scan": {"lattice_angstrom": [[11.241, 0.061, -0.35], [0.061, 11.342, 0.15], [-0.35, 0.15, 10.926]], "sites_fractional": [["O", 0.2327, 0.3133, 0.8272], ["Sm", 0.0458, 0.1042, 0.7748], ["O", 0.1434, 0.2244, 0.3509], ["O", 0.2272, 0.5375, 0.9981], ["Sc", 0.8708, 0.3332, 0.8188], ["Sm", 0.1615, 0.3603, 0.6283], ["O", 0.1484, 0.9325, 0.7379], ["Sm", 0.7466, 0.1406, 0.6189], ["O", 0.9856, 0.4817, 0.8562], ["O", 0.0085, 0.2454, 0.9167], ["Sc", 0.0731, 0.5909, 0.4616], ["O", 0.1464, 0.1535, 0.5905], ["Sm", 0.991, 0.1476, 0.4449], ["O", 0.4033, 0.0769, 0.8115], ["O", 0.9312, 0.4518, 0.3667], ["Sc", 0.657, 0.8328, 0.1776], ["Sc", 0.8443, 0.6131, 0.3281], ["Sc", 0.405, 0.2999, 0.1585], ["O", 0.9366, 0.1637, 0.2034], ["Sc", 0.5836, 0.4264, 0.6432], ["O", 0.4852, 0.3948, 0.0282], ["O", 0.6709, 0.0022, 0.476], ["Sm", 0.6501, 0.1264, 0.2825], ["Sc", 0.1119, 0.3764, 0.9706], ["O", 0.0187, 0.4511, 0.1107], ["O", 0.4537, 0.8509, 0.9527], ["O", 0.0272, 0.6554, 0.2831], ["O", 0.5414, 0.9658, 0.1958], ["O", 0.2433, 0.7668, 0.8962], ["Sm", 0.0959, 0.8436, 0.3238], ["Sm", 0.8173, 0.8839, 0.8152], ["O", 0.7247, 0.8744, 0.0141], ["Sc", 0.5936, 0.6693, 0.4226], ["O", 0.204, 0.0456, 0.9669], ["O", 0.7368, 0.5432, 0.4589], ["O", 0.2404, 0.2736, 0.0774], ["O", 0.7815, 0.959, 0.2603], ["O", 0.7596, 0.5591, 0.17], ["O", 0.8032, 0.2371, 0.4236], ["Sm", 0.1014, 0.8759, 0.9912], ["Sc", 0.5757, 0.4999, 0.149], ["Sc", 0.3204, 0.9077, 0.8045], ["Sc", 0.8603, 0.0207, 0.1045], ["O", 0.588, 0.2629, 0.5748], ["O", 0.9026, 0.995, 0.6592], ["O", 0.6768, 0.7663, 0.5704], ["Sm", 0.1118, 0.6298, 0.8171], ["O", 0.2381, 0.001, 0.3239], ["Sc", 0.8493, 0.3938, 0.5154], ["Sm", 0.3883, 0.4658, 0.8576], ["O", 0.4019, 0.2334, 0.3294], ["O", 0.793, 0.3906, 0.9788], ["O", 0.9678, 0.7587, 0.7376], ["O", 0.2455, 0.5381, 0.7114], ["O", 0.49, 0.5239, 0.4911], ["O", 0.7479, 0.2016, 0.8131], ["O", 0.9407, 0.989, 0.9304], ["Sm", 0.8585, 0.3489, 0.1983], ["Sc", 0.0381, 0.8612, 0.6095], ["O", 0.4604, 0.1647, 0.0454], ["O", 0.4996, 0.57, 0.7262], ["O", 0.5306, 0.6059, 0.9867], ["Sc", 0.2851, 0.1429, 0.4455], ["O", 0.4185, 0.8151, 0.6948], ["O", 0.0199, 0.6897, 0.0115], ["Sm", 0.3499, 0.6526, 0.5798], ["O", 0.9344, 0.2605, 0.6433], ["Sc", 0.5416, 0.9108, 0.5828], ["Sm", 0.1315, 0.1305, 0.1731], ["O", 0.2351, 0.7694, 0.1825], ["Sm", 0.3935, 0.8796, 0.2853], ["O", 0.5168, 0.7145, 0.2237], ["O", 0.7611, 0.4376, 0.682], ["O", 0.65, 0.3268, 0.1935], ["Sm", 0.8271, 0.632, 0.6423], ["O", 0.425, 0.0505, 0.5464], ["O", 0.2292, 0.5023, 0.4554], ["Sc", 0.7996, 0.8798, 0.4354], ["O", 0.3376, 0.2944, 0.5574], ["Sm", 0.3685, 0.6929, 0.0546], ["O", 0.4586, 0.7885, 0.456], ["O", 0.5048, 0.3258, 0.7831], ["O", 0.4231, 0.4662, 0.239], ["O", 0.7091, 0.118, 0.0776], ["O", 0.9969, 0.5033, 0.5956], ["Sm", 0.8521, 0.5779, 0.9866], ["Sc", 0.1129, 0.5948, 0.1386], ["Sm", 0.5634, 0.0108, 0.9588], ["Sc", 0.3122, 0.1747, 0.9315], ["O", 0.03, 0.9487, 0.161], ["Sc", 0.3778, 0.408, 0.4073], ["O", 0.6317, 0.9541, 0.7516], ["O", 0.9806, 0.9506, 0.4427], ["O", 0.16, 0.7458, 0.5217], ["O", 0.9187, 0.727, 0.4806], ["Sm", 0.5668, 0.7272, 0.8292], ["Sc", 0.4516, 0.1908, 0.6619], ["O", 0.7614, 0.6849, 0.8311], ["Sm", 0.6346, 0.2778, 0.9672], ["O", 0.7264, 0.7507, 0.3298]]}, "run_times": ["r²SCAN and HSE06 on the channel's crystal in our DFT code (4 atoms): 11 s on 16 vCPUs (Intel Xeon).", "melt, quench and vibrations of the glass with PET-MAD, 6 runs (100 atoms): 1,790 to 2,285 s each on 4 vCPUs (AMD EPYC).", "r²SCAN relaxation of the glass in our DFT code, 6 runs (100 atoms): 127 to 867 s each on 16 vCPUs (AMD EPYC, Intel Xeon).", "levels of the glass in our DFT code, once with HSE06 and twice with dielectric-dependent PBE0, 6 runs (100 atoms): 235 to 692 s each on 16 vCPUs (AMD EPYC, Intel Xeon).", "melt and quench of the insulator on the channel with PET-MAD, 10 runs (282 atoms): 685 to 1,820 s each on 16 vCPUs (AMD EPYC, Intel Xeon).", "r²SCAN relaxation of the stack in our DFT code, 10 runs (372 atoms): 380 to 919 s each on 16 vCPUs (AMD EPYC, Intel Xeon)."]}